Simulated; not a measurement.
{"material": "Si₀.₃₄₃₇₅Ge₀.₆₂₅Sn₀.₀₃₁₂₅/Ge₀.₈₇₅Sn₀.₁₂₅ on Ge(110)", "family": "junctions of silicon, germanium and tin", "design": {"substrate": "Ge", "face": "110", "first": "Si0.34375Ge0.625Sn0.03125", "second": "Ge0.875Sn0.125"}, "junction": "Si₀.₃₄₃₇₅Ge₀.₆₂₅Sn₀.₀₃₁₂₅/Ge₀.₈₇₅Sn₀.₁₂₅ on Ge(110)", "substrate": "Ge", "face": "110", "method": "VASP. Each layer is strained to the substrate's lattice and relaxed in r²SCAN+rVV10. Its band edges are HSE06's, plus the shift that spin–orbit coupling gives the valence edge in r²SCAN. A superlattice of the two, relaxed in r²SCAN, lines them up. An alloy's conduction edge is the centre of its lowest unfolded valley. Its valence edge comes from the centre of its cell's three top levels, split again by the standard three-band formula, with its parents' calculated splitting under this strain and the cell's own strength of spin–orbit coupling.", "check_against_measurements": {"summary": "Against 19 measured junctions on (001), the barrier for holes missed by 0.10 eV on average, which passed narrowly. Most were measured by only one laboratory each, 17 have pure silicon as one side, and only three differ in tin, by up to 10%. The four barriers for electrons all join silicon to alloys with at most 35% germanium, so those in germanium-rich or tin alloys are unchecked, as are junctions of germanium with its tin alloys, the (110) face and the gaps.", "properties": {"barrier for holes": {"bar": "met", "least_change_taken_as_resolved": "0.2 eV"}, "barrier for electrons": {"bar": "missed, with only four measured junctions against the six needed, though those were 0.05 eV off on average", "least_change_taken_as_resolved": "0.2 eV"}}}, "limits": "The atoms are at rest and the interfaces abrupt. Each layer is taken as coherent and uniform, whether or not it could be grown so. This method's gaps are mostly too small, by up to about 0.3 eV in cubic III–V compounds, 0.5 in cubic II–VI ones and 0.9 in ZnO, so it can close a narrow gap that is really open. Against the centre of the top levels in cells of 256 atoms, in r²SCAN without spin–orbit coupling, an alloy's valence edge was mostly within 0.04 eV, but up to 0.12 too low in alloys of very unlike anions, whose highest, partly localised level lay up to 0.18 above it. The small cell also mixes the valleys, so the conduction edge can lie 0.3 eV above the cell's lowest level, and is then uncertain by about 0.1.", "definition": "A barrier is the step in energy that a carrier meets in passing from the first layer into the second, as the mean of the superlattice's two interfaces. For electrons it is the second layer's conduction edge less the first's, and for holes the first layer's valence edge less the second's.", "barriers_eV": {"HSE06": {"electrons": -0.17, "holes": -0.406}, "HSE06 with spin–orbit coupling": {"electrons": -0.17, "holes": -0.457}}, "alignment_as_calculated": "of type I, with both carriers in the second layer, though its smaller barrier is near enough to zero for the method's error to change the type", "first_layer": {"material": "Si0.34375Ge0.625Sn0.03125", "cell": "one special quasirandom structure of 32 atoms", "unstrained_a_by_Vegards_law_A": 5.603, "mean_strain_in_plane_percent": 0.84, "strain_along_growth_axis_percent": -0.53, "mean_tensile_stress_in_plane_GPa": 1.7, "mean_bond_lengths_A": {"Ge–Ge": 2.454, "Ge–Sn": 2.572, "Si–Ge": 2.417, "Si–Si": 2.383, "Si–Sn": 2.531}, "band_gap_eV": {"HSE06": 0.945, "HSE06 with spin–orbit coupling": 0.893}, "HSE06_valleys_above_conduction_edge_eV": {"Δ": [0.0, 0.0, 0.0], "L": [0.04, 0.03, 0.2, 0.16], "X": [0.1, 0.1, 0.07], "Γ": [0.66]}, "splitting_of_top_two_valence_bands_from_its_parents_under_this_strain_eV": 0.075, "small_cells_own_highest_level_above_the_valence_edge_eV": 0.012, "structure_before_relaxing": {"cell_A": [[7.99, 0.0, 0.0], [0.0, 11.3, 0.0], [0.0, 0.0, 7.884]], "symbols": ["Ge", "Si", "Si", "Ge", "Sn", "Ge", "Ge", "Si", "Ge", "Si", "Ge", "Ge", "Si", "Ge", "Si", "Ge", "Ge", "Si", "Ge", "Si", "Ge", "Ge", "Si", "Si", "Ge", "Si", "Ge", "Ge", "Ge", "Ge", "Ge", "Ge"], "positions_A": [[0.0, 0.0, 0.986], [0.0, 1.412, 2.957], [1.998, 2.825, 2.957], [1.998, 4.238, 0.986], [0.0, 0.0, 4.928], [0.0, 1.412, 6.899], [1.998, 2.825, 6.899], [1.998, 4.238, 4.928], [0.0, 5.65, 0.986], [0.0, 7.062, 2.957], [1.998, 8.475, 2.957], [1.998, 9.888, 0.986], [0.0, 5.65, 4.928], [0.0, 7.062, 6.899], [1.998, 8.475, 6.899], [1.998, 9.888, 4.928], [3.995, 0.0, 0.986], [3.995, 1.412, 2.957], [5.993, 2.825, 2.957], [5.993, 4.238, 0.986], [3.995, 0.0, 4.928], [3.995, 1.412, 6.899], [5.993, 2.825, 6.899], [5.993, 4.238, 4.928], [3.995, 5.65, 0.986], [3.995, 7.062, 2.957], [5.993, 8.475, 2.957], [5.993, 9.888, 0.986], [3.995, 5.65, 4.928], [3.995, 7.062, 6.899], [5.993, 8.475, 6.899], [5.993, 9.888, 4.928]]}, "structure_after_relaxing": {"cell_A": [[7.99, 0.0, 0.0], [0.0, 11.3, 0.0], [0.0, 0.0, 7.882]], "symbols": ["Ge", "Si", "Si", "Ge", "Sn", "Ge", "Ge", "Si", "Ge", "Si", "Ge", "Ge", "Si", "Ge", "Si", "Ge", "Ge", "Si", "Ge", "Si", "Ge", "Ge", "Si", "Si", "Ge", "Si", "Ge", "Ge", "Ge", "Ge", "Ge", "Ge"], "positions_A": [[0.006, 0.04, 1.013], [0.028, 1.53, 2.876], [2.008, 2.831, 2.969], [2.016, 4.244, 1.026], [0.003, 0.016, 4.905], [-0.033, 1.538, 6.976], [2.008, 2.885, 6.88], [1.972, 4.244, 4.884], [-0.022, 5.632, 1.01], [-0.008, 7.015, 2.983], [2.008, 8.382, 2.944], [1.994, 9.872, 0.971], [0.003, 5.612, 4.899], [0.027, 7.043, 6.865], [2.01, 8.44, 6.909], [2.084, 9.794, 4.944], [3.989, 0.03, 1.012], [3.967, 1.453, 2.962], [5.981, 2.849, 2.944], [5.978, 4.248, 0.971], [3.993, 0.016, 4.898], [4.025, 1.462, 6.888], [5.981, 2.907, 6.905], [6.017, 4.251, 4.937], [4.022, 5.632, 1.013], [4.003, 7.019, 2.945], [5.982, 8.388, 2.947], [5.997, 9.899, 1.008], [3.991, 5.613, 4.9], [3.968, 7.043, 6.912], [5.98, 8.45, 6.906], [5.906, 9.821, 4.905]]}}, "second_layer": {"material": "Ge0.875Sn0.125", "cell": "one special quasirandom structure of 32 atoms", "unstrained_a_by_Vegards_law_A": 5.761, "mean_strain_in_plane_percent": -1.93, "strain_along_growth_axis_percent": 1.19, "mean_tensile_stress_in_plane_GPa": -3.3, "mean_bond_lengths_A": {"Ge–Ge": 2.443, "Ge–Sn": 2.57, "Sn–Sn": 2.685}, "band_gap_eV": {"HSE06": 0.369, "HSE06 with spin–orbit coupling": 0.266}, "HSE06_valleys_above_conduction_edge_eV": {"L": [0.38, 0.35, 0.02, 0.0], "Γ": [0.11], "Δ": [0.5, 0.49, 0.23], "X": [0.64, 0.57, 0.28]}, "splitting_of_top_two_valence_bands_from_its_parents_under_this_strain_eV": 0.128, "small_cells_own_highest_level_above_the_valence_edge_eV": 0.014, "structure_before_relaxing": {"cell_A": [[7.99, 0.0, 0.0], [0.0, 11.3, 0.0], [0.0, 0.0, 8.243]], "symbols": ["Ge", "Ge", "Ge", "Ge", "Ge", "Ge", "Ge", "Sn", "Ge", "Ge", "Ge", "Ge", "Ge", "Sn", "Ge", "Sn", "Ge", "Ge", "Ge", "Ge", "Ge", "Ge", "Ge", "Ge", "Ge", "Ge", "Ge", "Ge", "Ge", "Ge", "Sn", "Ge"], "positions_A": [[0.0, 0.0, 1.03], [0.0, 1.412, 3.091], [1.998, 2.825, 3.091], [1.998, 4.238, 1.03], [0.0, 0.0, 5.152], [0.0, 1.412, 7.213], [1.998, 2.825, 7.213], [1.998, 4.238, 5.152], [0.0, 5.65, 1.03], [0.0, 7.062, 3.091], [1.998, 8.475, 3.091], [1.998, 9.888, 1.03], [0.0, 5.65, 5.152], [0.0, 7.062, 7.213], [1.998, 8.475, 7.213], [1.998, 9.888, 5.152], [3.995, 0.0, 1.03], [3.995, 1.412, 3.091], [5.993, 2.825, 3.091], [5.993, 4.238, 1.03], [3.995, 0.0, 5.152], [3.995, 1.412, 7.213], [5.993, 2.825, 7.213], [5.993, 4.238, 5.152], [3.995, 5.65, 1.03], [3.995, 7.062, 3.091], [5.993, 8.475, 3.091], [5.993, 9.888, 1.03], [3.995, 5.65, 5.152], [3.995, 7.062, 7.213], [5.993, 8.475, 7.213], [5.993, 9.888, 5.152]]}, "structure_after_relaxing": {"cell_A": [[7.99, 0.0, 0.0], [0.0, 11.3, 0.0], [0.0, 0.0, 8.244]], "symbols": ["Ge", "Ge", "Ge", "Ge", "Ge", "Ge", "Ge", "Sn", "Ge", "Ge", "Ge", "Ge", "Ge", "Sn", "Ge", "Sn", "Ge", "Ge", "Ge", "Ge", "Ge", "Ge", "Ge", "Ge", "Ge", "Ge", "Ge", "Ge", "Ge", "Ge", "Sn", "Ge"], "positions_A": [[0.002, 0.013, 1.051], [-0.015, 1.428, 3.063], [2.012, 2.745, 3.003], [2.014, 4.179, 1.064], [-0.061, 0.112, 5.135], [-0.033, 1.401, 7.245], [1.994, 2.762, 7.307], [2.008, 4.175, 5.128], [-0.006, 5.535, 1.132], [-0.033, 7.049, 3.049], [1.997, 8.408, 3.004], [2.018, 9.892, 1.053], [-0.081, 5.642, 5.033], [0.049, 6.96, 7.238], [2.089, 8.476, 7.315], [2.011, 9.878, 5.145], [4.002, 0.032, 1.064], [4.007, 1.42, 3.063], [5.971, 2.836, 3.078], [5.975, 4.194, 1.05], [4.055, 0.133, 5.123], [4.024, 1.404, 7.245], [5.991, 2.86, 7.23], [5.967, 4.214, 5.135], [4.002, 5.615, 1.049], [4.023, 7.052, 3.063], [5.989, 8.513, 3.069], [5.985, 9.971, 1.133], [4.057, 5.72, 5.143], [3.965, 6.982, 7.25], [5.923, 8.611, 7.213], [5.98, 9.991, 5.034]]}}, "superlattice_before_relaxing": {"cell_A": [[7.99, 0.0, 0.0], [0.0, 11.3, 0.0], [0.0, 0.0, 32.251]], "symbols": ["Ge", "Si", "Si", "Ge", "Sn", "Ge", "Ge", "Si", "Ge", "Si", "Ge", "Ge", "Si", "Ge", "Si", "Ge", "Ge", "Si", "Ge", "Si", "Ge", "Ge", "Si", "Si", "Ge", "Si", "Ge", "Ge", "Ge", "Ge", "Ge", "Ge", "Ge", "Si", "Si", "Ge", "Sn", "Ge", "Ge", "Si", "Ge", "Si", "Ge", "Ge", "Si", "Ge", "Si", "Ge", "Ge", "Si", "Ge", "Si", "Ge", "Ge", "Si", "Si", "Ge", "Si", "Ge", "Ge", "Ge", "Ge", "Ge", "Ge", "Ge", "Ge", "Ge", "Ge", "Ge", "Ge", "Ge", "Sn", "Ge", "Ge", "Ge", "Ge", "Ge", "Sn", "Ge", "Sn", "Ge", "Ge", "Ge", "Ge", "Ge", "Ge", "Ge", "Ge", "Ge", "Ge", "Ge", "Ge", "Ge", "Ge", "Sn", "Ge", "Ge", "Ge", "Ge", "Ge", "Ge", "Ge", "Ge", "Sn", "Ge", "Ge", "Ge", "Ge", "Ge", "Sn", "Ge", "Sn", "Ge", "Ge", "Ge", "Ge", "Ge", "Ge", "Ge", "Ge", "Ge", "Ge", "Ge", "Ge", "Ge", "Ge", "Sn", "Ge"], "positions_A": [[0.006, 0.04, 1.013], [0.028, 1.53, 2.876], [2.008, 2.831, 2.969], [2.016, 4.244, 1.026], [0.003, 0.016, 4.905], [7.957, 1.538, 6.976], [2.008, 2.885, 6.88], [1.972, 4.244, 4.884], [7.968, 5.632, 1.01], [7.983, 7.015, 2.983], [2.008, 8.382, 2.944], [1.994, 9.872, 0.971], [0.003, 5.612, 4.899], [0.027, 7.043, 6.865], [2.01, 8.44, 6.909], [2.084, 9.794, 4.944], [3.989, 0.03, 1.012], [3.967, 1.453, 2.962], [5.981, 2.849, 2.944], [5.978, 4.248, 0.971], [3.993, 0.016, 4.898], [4.025, 1.462, 6.888], [5.981, 2.907, 6.905], [6.017, 4.251, 4.937], [4.022, 5.632, 1.013], [4.003, 7.019, 2.945], [5.982, 8.388, 2.947], [5.997, 9.899, 1.008], [3.991, 5.613, 4.9], [3.968, 7.043, 6.912], [5.98, 8.45, 6.906], [5.906, 9.821, 4.905], [0.006, 0.04, 8.895], [0.028, 1.53, 10.758], [2.008, 2.831, 10.85], [2.016, 4.244, 8.907], [0.003, 0.016, 12.786], [7.957, 1.538, 14.858], [2.008, 2.885, 14.762], [1.972, 4.244, 12.766], [7.968, 5.632, 8.891], [7.983, 7.015, 10.864], [2.008, 8.382, 10.826], [1.994, 9.872, 8.853], [0.003, 5.612, 12.78], [0.027, 7.043, 14.747], [2.01, 8.44, 14.791], [2.084, 9.794, 12.826], [3.989, 0.03, 8.894], [3.967, 1.453, 10.843], [5.981, 2.849, 10.826], [5.978, 4.248, 8.852], [3.993, 0.016, 12.779], [4.025, 1.462, 14.77], [5.981, 2.907, 14.786], [6.017, 4.251, 12.819], [4.022, 5.632, 8.895], [4.003, 7.019, 10.826], [5.982, 8.388, 10.829], [5.997, 9.899, 8.889], [3.991, 5.613, 12.781], [3.968, 7.043, 14.793], [5.98, 8.45, 14.787], [5.906, 9.821, 12.787], [0.002, 0.013, 16.814], [7.975, 1.428, 18.826], [2.012, 2.745, 18.766], [2.014, 4.179, 16.827], [7.929, 0.112, 20.899], [7.957, 1.401, 23.008], [1.994, 2.762, 23.07], [2.008, 4.175, 20.891], [7.984, 5.535, 16.896], [7.958, 7.049, 18.812], [1.997, 8.408, 18.768], [2.018, 9.892, 16.816], [7.91, 5.642, 20.796], [0.049, 6.96, 23.001], [2.089, 8.476, 23.078], [2.011, 9.878, 20.908], [4.002, 0.032, 16.828], [4.007, 1.42, 18.826], [5.971, 2.836, 18.841], [5.975, 4.194, 16.813], [4.055, 0.133, 20.887], [4.024, 1.404, 23.009], [5.991, 2.86, 22.993], [5.967, 4.214, 20.898], [4.002, 5.615, 16.812], [4.023, 7.052, 18.826], [5.989, 8.513, 18.832], [5.985, 9.971, 16.896], [4.057, 5.72, 20.907], [3.965, 6.982, 23.014], [5.923, 8.611, 22.976], [5.98, 9.991, 20.797], [0.002, 0.013, 25.058], [7.975, 1.428, 27.07], [2.012, 2.745, 27.01], [2.014, 4.179, 25.071], [7.929, 0.112, 29.143], [7.957, 1.401, 31.252], [1.994, 2.762, 31.314], [2.008, 4.175, 29.135], [7.984, 5.535, 25.14], [7.958, 7.049, 27.056], [1.997, 8.408, 27.012], [2.018, 9.892, 25.06], [7.91, 5.642, 29.041], [0.049, 6.96, 31.245], [2.089, 8.476, 31.322], [2.011, 9.878, 29.152], [4.002, 0.032, 25.072], [4.007, 1.42, 27.07], [5.971, 2.836, 27.085], [5.975, 4.194, 25.057], [4.055, 0.133, 29.131], [4.024, 1.404, 31.253], [5.991, 2.86, 31.237], [5.967, 4.214, 29.142], [4.002, 5.615, 25.056], [4.023, 7.052, 27.07], [5.989, 8.513, 27.076], [5.985, 9.971, 25.14], [4.057, 5.72, 29.151], [3.965, 6.982, 31.258], [5.923, 8.611, 31.22], [5.98, 9.991, 29.041]]}, "superlattice_after_relaxing": {"cell_A": [[7.99, 0.0, 0.0], [0.0, 11.3, 0.0], [0.0, 0.0, 32.251]], "symbols": ["Ge", "Si", "Si", "Ge", "Sn", "Ge", "Ge", "Si", "Ge", "Si", "Ge", "Ge", "Si", "Ge", "Si", "Ge", "Ge", "Si", "Ge", "Si", "Ge", "Ge", "Si", "Si", "Ge", "Si", "Ge", "Ge", "Ge", "Ge", "Ge", "Ge", "Ge", "Si", "Si", "Ge", "Sn", "Ge", "Ge", "Si", "Ge", "Si", "Ge", "Ge", "Si", "Ge", "Si", "Ge", "Ge", "Si", "Ge", "Si", "Ge", "Ge", "Si", "Si", "Ge", "Si", "Ge", "Ge", "Ge", "Ge", "Ge", "Ge", "Ge", "Ge", "Ge", "Ge", "Ge", "Ge", "Ge", "Sn", "Ge", "Ge", "Ge", "Ge", "Ge", "Sn", "Ge", "Sn", "Ge", "Ge", "Ge", "Ge", "Ge", "Ge", "Ge", "Ge", "Ge", "Ge", "Ge", "Ge", "Ge", "Ge", "Sn", "Ge", "Ge", "Ge", "Ge", "Ge", "Ge", "Ge", "Ge", "Sn", "Ge", "Ge", "Ge", "Ge", "Ge", "Sn", "Ge", "Sn", "Ge", "Ge", "Ge", "Ge", "Ge", "Ge", "Ge", "Ge", "Ge", "Ge", "Ge", "Ge", "Ge", "Ge", "Sn", "Ge"], "positions_A": [[0.021, 0.052, 0.986], [0.042, 1.543, 2.861], [2.019, 2.828, 3.044], [2.031, 4.154, 1.061], [0.002, -0.004, 4.883], [7.957, 1.513, 6.979], [2.009, 2.866, 6.906], [1.971, 4.251, 4.933], [7.975, 5.504, 1.142], [7.992, 6.989, 3.028], [2.015, 8.361, 2.974], [2.021, 9.899, 1.044], [0.002, 5.612, 4.953], [0.027, 7.033, 6.914], [2.009, 8.425, 6.945], [2.082, 9.768, 4.977], [3.985, 0.081, 1.07], [3.956, 1.46, 3.029], [5.972, 2.826, 2.989], [5.972, 4.202, 1.015], [3.996, -0.02, 4.927], [4.028, 1.443, 6.91], [5.984, 2.89, 6.926], [6.022, 4.244, 4.967], [4.019, 5.593, 0.971], [3.998, 6.986, 2.925], [5.981, 8.352, 2.976], [5.986, 10.001, 1.161], [3.996, 5.604, 4.911], [3.971, 7.032, 6.933], [5.983, 8.437, 6.95], [5.91, 9.785, 4.938], [0.007, 0.027, 8.919], [0.026, 1.512, 10.794], [2.007, 2.81, 10.87], [2.015, 4.224, 8.933], [0.006, 0.011, 12.846], [7.969, 1.532, 14.939], [2.01, 2.895, 14.78], [1.969, 4.225, 12.774], [7.967, 5.612, 8.924], [7.98, 6.999, 10.889], [2.008, 8.363, 10.85], [1.996, 9.858, 8.882], [0.003, 5.589, 12.791], [0.034, 7.035, 14.735], [2.009, 8.431, 14.801], [2.085, 9.784, 12.841], [3.99, 0.018, 8.922], [3.967, 1.44, 10.868], [5.98, 2.833, 10.848], [5.979, 4.228, 8.876], [3.987, 0.007, 12.803], [4.016, 1.453, 14.796], [5.981, 2.871, 14.795], [6.018, 4.23, 12.841], [4.023, 5.614, 8.92], [4.005, 7.002, 10.859], [5.982, 8.377, 10.863], [5.996, 9.887, 8.925], [3.988, 5.588, 12.816], [3.957, 7.022, 14.834], [5.976, 8.407, 14.794], [5.904, 9.815, 12.82], [-0.017, -0.006, 16.844], [7.961, 1.417, 18.837], [1.999, 2.745, 18.675], [2.001, 4.277, 16.79], [7.93, 0.138, 20.912], [7.958, 1.424, 23.005], [1.993, 2.785, 23.042], [2.013, 4.158, 20.831], [7.971, 5.664, 16.765], [7.946, 7.077, 18.765], [1.991, 8.428, 18.736], [1.989, 9.86, 16.741], [7.914, 5.635, 20.732], [0.05, 6.963, 22.943], [2.088, 8.488, 23.042], [2.01, 9.903, 20.875], [4.004, -0.023, 16.767], [4.016, 1.414, 18.753], [5.98, 2.858, 18.793], [5.982, 4.243, 16.768], [4.047, 0.173, 20.851], [4.022, 1.425, 22.984], [5.991, 2.879, 22.971], [5.963, 4.218, 20.865], [4.007, 5.659, 16.86], [4.028, 7.088, 18.85], [5.988, 8.551, 18.799], [5.994, 9.867, 16.749], [4.052, 5.725, 20.897], [3.964, 6.992, 22.994], [5.923, 8.624, 22.927], [5.975, 10.031, 20.76], [0.001, 0.026, 25.036], [7.98, 1.447, 27.035], [2.014, 2.773, 26.992], [2.013, 4.204, 25.044], [7.928, 0.125, 29.089], [7.947, 1.406, 31.184], [1.993, 2.751, 31.301], [2.011, 4.195, 29.133], [7.982, 5.56, 25.106], [7.961, 7.065, 27.035], [1.999, 8.428, 26.988], [2.015, 9.903, 25.028], [7.909, 5.666, 29.035], [0.035, 6.967, 31.262], [2.088, 8.478, 31.314], [2.008, 9.886, 29.14], [4.002, 0.043, 25.042], [4.004, 1.433, 27.045], [5.972, 2.85, 27.065], [5.975, 4.212, 25.036], [4.057, 0.143, 29.108], [4.038, 1.415, 31.23], [5.998, 2.897, 31.234], [5.969, 4.23, 29.124], [4.003, 5.633, 25.034], [4.022, 7.066, 27.041], [5.988, 8.523, 27.046], [5.986, 9.976, 25.103], [4.063, 5.742, 29.118], [3.981, 7.004, 31.218], [5.927, 8.663, 31.22], [5.981, 10.0, 29.009]]}, "run_times": ["r²SCAN+rVV10 relaxation of a strained layer in VASP, 2 runs (32 atoms): 1,717 to 2,469 s each on 16 vCPUs (AMD EPYC).", "r²SCAN and HSE06 levels of a strained layer in VASP, 2 runs (32 atoms): 2,408 to 4,764 s each on 16 vCPUs (AMD EPYC).", "r²SCAN levels of a strained layer, without and with spin–orbit coupling, in VASP, 2 runs (32 atoms): 816 to 1,335 s each on 16 vCPUs (AMD EPYC).", "r²SCAN relaxation of the superlattice in VASP (128 atoms): 2,684 s on 60 vCPUs (AMD EPYC)."]}